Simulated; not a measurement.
{"formula": "TiRhPt", "space_group": "P6_3/mmc", "property": "orbital make-up of the electronic states", "method": {"name": "r²SCAN, with Löwdin's projections of the states", "program": "our DFT code", "known_error": "In our tests on 61 crystals, our DFT code and VASP agreed within 0.05 eV on a centre and 1 point on a share nine times in ten, but another choice of orbitals often changes a share by 10 to 60% of itself, and typically moves a centre by 0.1 eV, or by 0.3 for an early metal's d and 0.7 for a metal's p."}, "notes": ["Our DFT code projects the states on free atoms' orbitals, made orthogonal by Löwdin's method, and our own script averages over energy, so counts and shares are approximate.", "A shell's centre is the mean energy of the middle 80% of its filled states, over all its element's atoms, and its marks are the means around their 10% and 90% points. Its count includes its share of the bonds, so a formally empty shell has one too.", "Energies are from the Fermi level, and states are counted down to −12 eV, or −17 for Ti 3d. A shell may have gaps between its marks, so its centre is a mean and needn't be a level. Weight in a distant band can pull a mark far out, and the centre too.", "Densities of states are of both spins, and are converged to about 5%, except beside narrow peaks and in dips. Those at the Fermi level are averaged over about 0.1 eV, so beside a steep edge they take in its tail.", "The rest of the states lies in shells that aren't named, such as most elements' outer s, or in no orbital, as between the atoms. Most metals' empty p shells aren't projected on, so their neighbours' counts and shares take in part of that weight.", "These states are calculated without spin–orbit coupling, which would split Pt 5d."], "values": {"filled_shells": {"Ti 3d": {"electrons_per_atom": 2.7, "centre_eV": -2.81, "lower_mark_eV": -5.5, "upper_mark_eV": -0.5}, "Rh 4d": {"electrons_per_atom": 8.4, "centre_eV": -2.96, "lower_mark_eV": -5.3, "upper_mark_eV": -1.2}, "Pt 5d": {"electrons_per_atom": 8.9, "centre_eV": -3.94, "lower_mark_eV": -5.7, "upper_mark_eV": -1.5}}, "states_at_the_fermi_level_per_eV_per_atom": 0.62, "mean_states_per_eV_per_atom_in_ranges_from_the_fermi_level": {"−1.5 to 0 eV": 0.65, "−0.3 to 0 eV": 0.72, "0 to 0.3 eV": 0.74, "0 to 1.5 eV": 0.88}, "shares_at_the_fermi_level_percent": {"Ti 3d": 41, "Rh 4d": 24, "Pt 5d": 16, "the rest": 20}, "states_at_the_fermi_level_per_eV_per_atom_of_its_element": {"Ti 3d": 0.75, "Rh 4d": 0.44, "Pt 5d": 0.29}}, "structure": {"cell": {"a": 4.337, "c": 5.427}, "sites": [["Ti", "2c", "1/3", "2/3", 0.25], ["Rh", "2d", "1/3", "2/3", 0.75], ["Pt", "2a", 0, 0, 0]], "relaxed_in": "r²SCAN", "starting_structure": "a calculated one from the Alexandria database"}, "ground_state": {"method": "r²SCAN", "program": "our DFT code", "energy_above_hull_meV_per_atom": 45, "magnetic_order": "none"}, "notes_on_the_results": {"notes": ["Within 1.5 eV of the Fermi level the density of states, per eV and atom and averaged over about 0.1 eV, is highest (1.35) at the upper end of that range. Within 1.5 eV of the Fermi level it is lowest (0.38) at +0.50 eV."]}, "run_times": {"this_property": ["Our DFT code, r²SCAN single point with density of states (6 atoms, 700 k-points, 3,888-point k-mesh for the density of states): 25 s on 4 vCPUs (AMD EPYC)."]}}